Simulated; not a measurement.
{"material": "amorphous SiO₂/largely crystalline HfO₂ with an oxide layer of Rb", "family": "dipole layers between amorphous silica and largely crystalline hafnia", "design": {"dopant": "Rb", "codopant": null, "share": 50}, "added_cations_1e14_per_cm2": {"Rb": 7.26}, "method": "Learned potentials made this structure. NEP89 quenched the two films, and PET-MAD relaxed them, and then, with every mass set to 25 u, melted the middle of the stack at 5000 K, held it at 3200 K for 4.5 ps, cooled it to 1400 K in 9 ps and then to 100 K, and relaxed it. r²SCAN at 500 eV (PAW, Γ point, dipole correction) then relaxed it for up to 12 steps, towards 0.12 eV/Å. Atoms tagged 0 stayed where the potentials put them, and those tagged 2 moved as one body. The undoped stacks' and crystalline oxides' values were calculated beforehand in the DFT code, with the same PAW files. A threshold shift is the vacuum step of a blank, which is the same stack with a layer of HfO₂, less this stack's.", "check_against_measurements": "This method missed its check: for six elements, differences between mean shifts were 0.32 V off, where 0.25 was allowed and predicting no change gives 0.44. That supports a large change's direction, and not its size. The other quantities are unchecked. No measured shift was compared for Rb.", "limits": "There is no silicon channel, gate metal or fixed charge, and the layer was put at the interface by hand. The potentials have no explicit long-range electrostatics. PET-MAD's energies favour large dipoles more than r²SCAN's do, so it probably exaggerates differences between layers. The slab's free faces can set its gap. The melt's height is fixed by an assumed volume for each oxide, which the added thickness mostly repeats.", "note": "This is one small glass. Its step scatters from glass to glass by 0.6 to 1.2 V, depending on the layer, so only the mean of many is a prediction. A state's shares are as the DFT code divides it among the atoms, and another division would give other shares.", "zero_of_the_shifts": "The blank only adds HfO₂ to HfO₂, which should shift nothing, yet its vacuum step lies 0.26 ± 0.05 V from that of the stack with no layer, for an unknown cause. So the zero of these shifts is unsure by about that much, and those from the blank were mostly more negative than the measured ones.", "threshold_shift_of_all_cells_V": {"mean": -2.166, "standard_error": 0.126, "cells": 112, "mean_from_the_stack_with_no_layer": -1.906}, "left_out_of_the_mean_because": "the gap was under 0.2 eV", "r2SCAN": {"vacuum_step_hafnia_less_silica_eV": 3.905, "slab_gap_eV": 0.048, "highest_filled_state_shares": {"O": 0.95, "Si": 0.0, "Hf": 0.03, "Rb": 0.01}, "lowest_empty_state_shares": {"O": 0.63, "Si": 0.31, "Hf": 0.0, "Rb": 0.06}, "threshold_shift_V": -5.405, "largest_force_left_eV_per_angstrom": 0.079, "dopants": {"Rb": {"effective_coordination_number": 4.46, "oxygen_bond_angstrom": 2.822, "share_of_its_oxygens_on_Si": 0.54, "share_of_its_oxygens_on_Hf": 0.5}}, "Si_O_Si_bridges": 45, "oxygens_on_one_Si": 5, "O_O_bonds": 0}, "structure_from_the_learned_potentials": {"cell_angstrom": [10.5, 10.5, 29.0], "elements": "O Si O O O O Si O O O Si O O O Si O O Si O Si O Si O O O Si O Si Si O Si Si O O O O Si O O O O O Si O O O O O Si Si Si Si O O O O O O O O Si O O Si Si Si O O Si O Si O O Hf O Hf Hf Hf Hf O Hf O Hf Hf O O Hf O Hf O Hf O Hf O O Hf O O O Hf O Hf O O O O O O O O O O Hf O O O O O O O O O O O Hf Hf Hf O Hf O O Hf O O O O Hf O Hf O Hf O O O Rb Rb Rb O O Rb O Rb O Rb Rb Rb", "tags": "010100001001101001000101011101000010001111011110110101011011111010010011112211221221121212112222111112212221122121222111122212211112121112222121111111111111", "positions_angstrom": [[2.121, 7.28, 5.018], [6.544, 9.332, 9.586], [10.264, 1.556, 7.753], [3.29, 1.31, 11.554], [2.691, 8.242, 7.508], [8.355, 8.876, 6.573], [4.831, 10.38, 5.902], [0.05, 10.174, 5.792], [7.73, 2.999, 10.262], [6.27, 8.581, 8.14], [0.687, 0.964, 6.529], [5.171, 9.689, 10.45], [1.419, 2.441, 9.694], [10.127, 7.461, 5.389], [2.462, 7.352, 10.892], [0.096, 8.623, 7.805], [5.405, 4.219, 6.168], [4.827, 5.416, 9.975], [1.073, 3.748, 7.358], [0.381, 2.865, 8.512], [3.674, 9.359, 5.323], [8.829, 4.236, 10.258], [3.021, 3.514, 5.495], [7.383, 8.248, 10.41], [0.8, 4.905, 5.034], [0.249, 3.897, 12.768], [7.905, 6.771, 12.526], [4.704, 2.772, 11.739], [0.868, 6.426, 5.602], [4.524, 3.854, 10.485], [1.425, 3.586, 5.783], [3.498, 0.993, 8.124], [4.831, 1.484, 5.428], [4.603, 10.494, 7.494], [7.29, 0.333, 9.612], [6.742, 6.724, 6.411], [9.913, 8.779, 6.343], [4.023, 2.496, 7.726], [3.023, 0.302, 9.458], [9.81, 4.28, 11.511], [8.399, 1.073, 11.962], [8.221, 5.692, 9.998], [6.857, 8.356, 6.655], [3.56, 6.406, 10.163], [1.958, 6.663, 12.232], [9.659, 3.798, 8.939], [5.92, 6.061, 10.952], [1.055, 6.288, 7.22], [1.84, 6.227, 13.824], [7.435, 6.712, 11.057], [1.317, 7.613, 8.11], [9.808, 1.104, 12.886], [0.813, 2.128, 5.38], [9.87, 0.06, 14.011], [2.126, 0.716, 7.272], [0.53, 0.981, 11.716], [0.585, 5.11, 13.757], [6.137, 9.443, 5.659], [9.989, 2.66, 13.493], [1.342, 7.475, 9.717], [3.68, 10.212, 10.78], [1.668, 3.314, 12.154], [1.463, 7.474, 14.779], [5.452, 5.758, 6.781], [7.367, 1.504, 10.817], [3.242, 7.932, 5.99], [4.287, 6.706, 6.174], [2.917, 8.91, 11.324], [4.372, 2.923, 6.183], [5.309, 5.519, 8.388], [1.691, 1.98, 11.251], [5.83, 1.657, 11.32], [6.835, 4.571, 17.929], [6.186, 3.64, 19.606], [2.525, 3.34, 21.961], [4.275, 4.755, 22.447], [2.851, 5.451, 19.382], [9.461, 1.899, 20.024], [4.275, 10.002, 22.46], [6.029, 5.867, 22.166], [5.592, 8.173, 19.841], [9.524, 3.337, 21.965], [0.775, 4.752, 22.447], [2.475, 9.113, 19.398], [7.19, 7.023, 15.821], [2.525, 0.615, 22.164], [9.571, 5.302, 19.61], [4.274, 8.628, 23.932], [9.088, 8.987, 19.347], [7.771, 3.379, 23.919], [6.339, 8.806, 16.595], [4.521, 1.976, 20.445], [9.526, 2.086, 23.549], [2.524, 8.589, 21.977], [4.271, 3.383, 23.918], [0.776, 10.0, 22.46], [4.633, 8.159, 15.62], [8.319, 8.597, 17.55], [7.418, 1.973, 20.216], [3.01, 7.28, 16.18], [5.676, 9.646, 18.357], [7.777, 4.752, 22.45], [0.774, 6.187, 23.978], [0.586, 9.034, 19.932], [4.276, 0.944, 23.977], [6.022, 3.342, 21.963], [6.022, 8.59, 21.977], [5.802, 2.114, 18.245], [5.933, 7.136, 18.249], [0.776, 0.942, 23.978], [0.778, 3.381, 23.917], [8.402, 7.048, 19.627], [2.525, 7.334, 23.556], [3.004, 5.754, 17.437], [7.78, 6.186, 23.98], [9.525, 0.609, 22.169], [6.027, 0.615, 22.166], [9.635, 5.798, 17.701], [7.442, 9.719, 20.32], [6.78, 10.258, 15.496], [0.967, 5.338, 20.277], [9.526, 5.865, 22.162], [9.523, 8.586, 21.975], [4.275, 6.188, 23.976], [5.875, 0.736, 19.668], [7.774, 10.0, 22.462], [6.025, 2.09, 23.547], [2.497, 3.534, 18.776], [2.581, 2.031, 20.001], [4.356, 9.791, 20.402], [9.397, 0.438, 18.721], [2.526, 2.091, 23.546], [4.509, 4.764, 20.256], [2.524, 5.867, 22.162], [3.691, 7.393, 19.737], [2.549, 0.494, 18.766], [7.682, 6.375, 17.597], [7.775, 0.941, 23.982], [9.527, 7.333, 23.556], [0.775, 8.628, 23.932], [6.027, 7.336, 23.558], [0.782, 1.55, 20.691], [7.77, 8.627, 23.933], [7.797, 4.631, 20.412], [5.812, 5.644, 14.022], [9.344, 7.943, 14.552], [0.677, 10.457, 16.54], [9.77, 3.412, 18.88], [2.24, 8.496, 17.532], [0.748, 4.03, 16.613], [3.118, 5.647, 14.567], [7.585, 2.339, 7.326], [4.666, 3.243, 13.191], [4.272, 3.303, 16.332], [7.95, 1.873, 16.561], [6.409, 9.343, 13.184]]}, "structure_after_r2SCAN": {"cell_angstrom": [10.5, 10.5, 29.0], "elements": "O Si O O O O Si O O O Si O O O Si O O Si O Si O Si O O O Si O Si Si O Si Si O O O O Si O O O O O Si O O O O O Si Si Si Si O O O O O O O O Si O O Si Si Si O O Si O Si O O Hf O Hf Hf Hf Hf O Hf O Hf Hf O O Hf O Hf O Hf O Hf O O Hf O O O Hf O Hf O O O O O O O O O O Hf O O O O O O O O O O O Hf Hf Hf O Hf O O Hf O O O O Hf O Hf O Hf O O O Rb Rb Rb O O Rb O Rb O Rb Rb Rb", "tags": "010100001001101001000101011101000010001111011110110101011011111010010011112211221221121212112222111112212221122121222111122212211112121112222121111111111111", "positions_angstrom": [[2.121, 7.28, 5.018], [6.561, 9.248, 9.637], [10.264, 1.556, 7.753], [3.303, 1.238, 11.492], [2.691, 8.242, 7.508], [8.355, 8.876, 6.573], [4.831, 10.38, 5.902], [0.05, 10.174, 5.792], [7.779, 2.867, 10.218], [6.27, 8.581, 8.14], [0.687, 0.964, 6.529], [5.175, 9.624, 10.443], [1.457, 2.402, 9.642], [10.127, 7.461, 5.389], [2.421, 7.28, 10.914], [0.096, 8.623, 7.805], [5.405, 4.219, 6.168], [4.797, 5.369, 9.98], [1.073, 3.748, 7.358], [0.381, 2.865, 8.512], [3.674, 9.359, 5.323], [8.821, 4.145, 10.293], [3.021, 3.514, 5.495], [7.376, 8.126, 10.409], [0.8, 4.905, 5.034], [0.263, 3.767, 12.788], [7.843, 6.659, 12.592], [4.739, 2.697, 11.68], [0.868, 6.426, 5.602], [4.55, 3.781, 10.421], [1.425, 3.586, 5.783], [3.498, 0.993, 8.124], [4.831, 1.484, 5.428], [4.603, 10.494, 7.494], [7.347, 0.218, 9.644], [6.742, 6.724, 6.411], [9.913, 8.779, 6.343], [4.023, 2.496, 7.726], [3.043, 0.215, 9.412], [9.775, 4.122, 11.549], [8.452, 1.006, 11.981], [8.168, 5.582, 10.062], [6.857, 8.356, 6.655], [3.488, 6.302, 10.153], [1.89, 6.634, 12.249], [9.683, 3.808, 8.956], [5.858, 6.029, 10.964], [1.055, 6.288, 7.22], [1.776, 6.134, 13.858], [7.394, 6.622, 11.123], [1.317, 7.613, 8.11], [9.883, 0.949, 12.879], [0.813, 2.128, 5.38], [9.999, -0.144, 13.94], [2.126, 0.716, 7.272], [0.558, 0.894, 11.633], [0.537, 5.008, 13.73], [6.137, 9.443, 5.659], [10.086, 2.488, 13.5], [1.332, 7.447, 9.702], [3.682, 10.149, 10.758], [1.679, 3.252, 12.097], [1.361, 7.325, 14.843], [5.452, 5.758, 6.781], [7.418, 1.395, 10.848], [3.242, 7.932, 5.99], [4.287, 6.706, 6.174], [2.923, 8.84, 11.281], [4.372, 2.923, 6.183], [5.309, 5.519, 8.388], [1.703, 1.915, 11.215], [5.852, 1.592, 11.234], [6.588, 4.148, 17.968], [5.99, 3.204, 19.728], [2.333, 2.911, 22.043], [4.083, 4.325, 22.529], [2.674, 5.066, 19.458], [9.284, 1.464, 20.165], [4.083, 9.572, 22.542], [5.837, 5.437, 22.249], [5.396, 7.776, 19.966], [9.332, 2.908, 22.047], [0.583, 4.323, 22.529], [2.299, 8.759, 19.562], [7.063, 6.628, 15.937], [2.333, 0.185, 22.246], [9.422, 4.795, 19.666], [4.082, 8.199, 24.014], [8.951, 8.551, 19.541], [7.579, 2.95, 24.002], [6.31, 8.432, 16.768], [4.368, 1.614, 20.483], [9.334, 1.657, 23.631], [2.332, 8.159, 22.059], [4.08, 2.953, 24.0], [0.584, 9.571, 22.542], [4.498, 7.867, 15.85], [8.218, 8.2, 17.684], [7.232, 1.543, 20.316], [2.839, 7.014, 16.347], [5.498, 9.241, 18.443], [7.585, 4.323, 22.532], [0.583, 5.757, 24.06], [0.437, 8.741, 20.162], [4.084, 0.514, 24.059], [5.83, 2.913, 22.045], [5.831, 8.161, 22.059], [5.652, 1.679, 18.325], [5.871, 6.746, 18.415], [0.584, 0.513, 24.061], [0.586, 2.952, 24.0], [8.394, 6.58, 19.666], [2.333, 6.904, 23.638], [2.819, 5.411, 17.482], [7.589, 5.757, 24.063], [9.333, 0.18, 22.251], [5.835, 0.186, 22.249], [9.463, 5.262, 17.725], [7.242, 9.246, 20.4], [6.786, 9.776, 15.512], [0.803, 4.904, 20.329], [9.334, 5.435, 22.245], [9.331, 8.157, 22.058], [4.083, 5.758, 24.058], [5.705, 0.311, 19.76], [7.582, 9.571, 22.544], [5.834, 1.661, 23.63], [2.356, 3.155, 18.805], [2.405, 1.684, 20.096], [4.173, 9.401, 20.484], [9.209, -0.013, 18.875], [2.334, 1.662, 23.628], [4.319, 4.374, 20.323], [2.332, 5.437, 22.244], [3.492, 7.007, 19.768], [2.377, 0.119, 18.885], [7.542, 5.902, 17.7], [7.584, 0.512, 24.064], [9.335, 6.903, 23.638], [0.583, 8.198, 24.014], [5.835, 6.906, 23.64], [0.619, 1.206, 20.788], [7.578, 8.197, 24.016], [7.611, 4.209, 20.466], [5.775, 5.35, 14.154], [9.159, 7.875, 14.756], [0.478, 10.185, 16.779], [9.588, 2.91, 18.923], [1.982, 8.152, 17.673], [0.649, 3.602, 16.685], [3.074, 5.51, 14.502], [7.523, 2.133, 7.452], [4.666, 3.101, 13.139], [4.245, 3.107, 16.548], [7.826, 1.528, 16.779], [5.639, 8.836, 13.502]]}, "run_times": ["melt and quench of 2 cells with the learned potential PET-MAD, 64 runs (156 atoms): 2,021 to 5,232 s each on 4 vCPUs (AMD EPYC, Intel Xeon).", "r²SCAN relaxation, 121 runs (156 atoms): 140 to 1,164 s each on 16 vCPUs (AMD EPYC, Intel Xeon).", "HSE06 single point, 4 runs (156 atoms): 389 to 1,005 s each on 16 vCPUs (AMD EPYC, Intel Xeon)."]}